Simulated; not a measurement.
{"formula": "Cr2O3", "space_group": "R-3c", "property": "shifts of the vibrations at Γ with pressure", "method": {"name": "harmonic modes at Γ, from force constants by displacements in r²SCAN+U, in cells with 2% less and more volume, with the shape and atoms relaxed, in the same magnetic order", "program": "The DFT code, with our own scripts for the modes and their slopes", "known_error": "We haven't tested a magnet's slopes against measurement, but in 14 insulators without moments, half of 62 measured slopes, all under 10 cm⁻¹ per GPa, were met within 0.4."}, "notes": ["A Grüneisen parameter is −d ln ν/d ln V, and a slope is that times the frequency over the bulk modulus, both at zero pressure and 0 K.", "Polar modes are taken at their transverse frequencies.", "In our tests, two codes' Grüneisen parameters differed by up to 0.15 for lines above 170 cm⁻¹, and mostly by up to 0.4 for those from 90 to 150, and none under 90 was compared.", "The remaining notes are on the crystal's structure and ground state.", "In our tests on oxides, the gap in r²SCAN with a U missed measured ones by 0.5 eV on average, and was about as often too wide as too narrow.", "r²SCAN+U can choose the wrong magnetic order, or give one to a crystal that really has none."], "values": {"highest_mode_slope_cm-1_per_GPa": 4.5, "highest_mode_gruneisen_parameter": 1.54, "least_gruneisen_parameter_of_modes_from_50_cm-1": 0.34, "modes": [{"frequency_cm-1": 259, "symmetry": "A2g", "allowed_in": "neither Raman nor infrared", "gruneisen_parameter": 1.21, "slope_cm-1_per_GPa": 1.3, "kinetic_energy_and_motion": "Cr 96%"}, {"frequency_cm-1": 299, "symmetry": "Eg", "allowed_in": "Raman", "gruneisen_parameter": 0.34, "slope_cm-1_per_GPa": 0.4, "kinetic_energy_and_motion": "Cr 88%"}, {"frequency_cm-1": 299, "symmetry": "A1g", "allowed_in": "Raman", "gruneisen_parameter": 0.36, "slope_cm-1_per_GPa": 0.5, "kinetic_energy_and_motion": "Cr 92%"}, {"frequency_cm-1": 303, "symmetry": "Eu", "allowed_in": "infrared", "gruneisen_parameter": 1.34, "slope_cm-1_per_GPa": 1.7, "kinetic_energy_and_motion": "Cr 97%"}, {"frequency_cm-1": 352, "symmetry": "Eg", "allowed_in": "Raman", "gruneisen_parameter": 0.58, "slope_cm-1_per_GPa": 0.9, "kinetic_energy_and_motion": "O 62%, Cr 38%"}, {"frequency_cm-1": 396, "symmetry": "Eg", "allowed_in": "Raman", "gruneisen_parameter": 1.24, "slope_cm-1_per_GPa": 2.1, "kinetic_energy_and_motion": "Cr 68%, O 32%"}, {"frequency_cm-1": 408, "symmetry": "A2u", "allowed_in": "infrared", "gruneisen_parameter": 0.54, "slope_cm-1_per_GPa": 0.9, "kinetic_energy_and_motion": "O 85%"}, {"frequency_cm-1": 428, "symmetry": "A1u", "allowed_in": "neither Raman nor infrared", "gruneisen_parameter": 0.95, "slope_cm-1_per_GPa": 1.8, "kinetic_energy_and_motion": "Cr 100%"}, {"frequency_cm-1": 445, "symmetry": "Eu", "allowed_in": "infrared", "gruneisen_parameter": 0.86, "slope_cm-1_per_GPa": 1.6, "kinetic_energy_and_motion": "O 95%"}, {"frequency_cm-1": 458, "symmetry": "A2g", "allowed_in": "neither Raman nor infrared", "gruneisen_parameter": 0.97, "slope_cm-1_per_GPa": 1.9, "kinetic_energy_and_motion": "O 96%"}, {"frequency_cm-1": 519, "symmetry": "Eg", "allowed_in": "Raman", "gruneisen_parameter": 1.47, "slope_cm-1_per_GPa": 3.3, "kinetic_energy_and_motion": "O 99%; stretches Cr–O"}, {"frequency_cm-1": 527, "symmetry": "A2u", "allowed_in": "infrared", "gruneisen_parameter": 2.51, "slope_cm-1_per_GPa": 5.7, "kinetic_energy_and_motion": "O 83%, Cr 17%; stretches Cr–O"}, {"frequency_cm-1": 531, "symmetry": "Eu", "allowed_in": "infrared", "gruneisen_parameter": 1.61, "slope_cm-1_per_GPa": 3.7, "kinetic_energy_and_motion": "O 78%, Cr 22%; stretches Cr–O"}, {"frequency_cm-1": 539, "symmetry": "A1g", "allowed_in": "Raman", "gruneisen_parameter": 1.51, "slope_cm-1_per_GPa": 3.5, "kinetic_energy_and_motion": "O 92%; stretches Cr–O"}, {"frequency_cm-1": 602, "symmetry": "Eg", "allowed_in": "Raman", "gruneisen_parameter": 1.98, "slope_cm-1_per_GPa": 5.1, "kinetic_energy_and_motion": "O 95%; stretches Cr–O"}, {"frequency_cm-1": 612, "symmetry": "Eu", "allowed_in": "infrared", "gruneisen_parameter": 1.87, "slope_cm-1_per_GPa": 4.9, "kinetic_energy_and_motion": "O 92%; stretches Cr–O"}, {"frequency_cm-1": 626, "symmetry": "A1u", "allowed_in": "neither Raman nor infrared", "gruneisen_parameter": 1.12, "slope_cm-1_per_GPa": 3.0, "kinetic_energy_and_motion": "O 100%; stretches Cr–O"}, {"frequency_cm-1": 678, "symmetry": "A2g", "allowed_in": "neither Raman nor infrared", "gruneisen_parameter": 1.54, "slope_cm-1_per_GPa": 4.5, "kinetic_energy_and_motion": "O 100%; stretches Cr–O"}], "bulk_modulus_GPa": 233, "percent_change_of_axes_for_1_percent_of_volume": {"a": 0.34, "c": 0.33}}, "measured": ["Measured: bulk modulus 232.5 GPa.", "Measured: bulk modulus 234 GPa (eskolaite, single crystal, 298 K, adiabatic).", "Measured: bulk modulus 224 GPa (corundum)."], "structure": {"cell": {"a": 4.967, "c": 13.635}, "sites": [["Cr", "12c", 0, 0, 0.1525], ["O", "18e", 0.3057, 0, 0.25]], "relaxed_in": "r²SCAN+U (U = 1 eV on Cr)", "starting_structure": "a measured one from the Crystallography Open Database"}, "ground_state": {"method": "r²SCAN+U", "program": "dft", "energy_above_hull_meV_per_atom": 0, "magnetic_order": "antiferromagnetic"}, "notes_on_the_results": {"notes": ["A separate calculation of its harmonic spectrum, by frozen waves, found no imaginary mode at its own wavevectors."]}, "run_times": {"this_property": ["r²SCAN+U relaxation in a fixed cell, 5 runs (10 atoms, 432 k-points, spin-polarised): from 7 s (1 step) to 14 s (4 steps) on 16 vCPUs (AMD EPYC), summing to 51 s.", "r²SCAN+U finite-difference Γ-point phonons with their ground state, 3 runs (10 atoms, 98 k-points, spin-polarised): 46 to 49 s each on 16 vCPUs (AMD EPYC), summing to 2.4 min.", "Together these used 52 vCPU-minutes."]}}